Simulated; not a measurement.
{"material": "Zr2SbP", "space_group": "P6_3/mmc (194)", "method": "Plane-wave PAW DFT in our DFT code, on a perfect, fully ordered crystal, which may really be disordered, or stable only at another pressure or temperature. The main method, r²SCAN, relaxed it at 0 K within its space group, and searched its primitive cell for a lower electronic or magnetic state. Its Fermi surface is in r²SCAN, PBEsol, LAK (the meta-GGA of Lebeda, Aschebrock and Kümmel), HSE06 and r²SCAN with spin–orbit coupling, all from that structure and any moments, with no further search. Spin–orbit coupling is left out unless it's named. The interpolated bands were cut into sheets at a row of energies, for a thermal mean at 295 K, and Chambers's formula was summed over the electrons' semiclassical orbits on them, without magnetic breakdown. Except in any section on phonons, the scattering isn't calculated. Every state is assumed to have either the same mean free path λ or the same relaxation time, whose size then cancels from the weak-field Hall coefficient. In r²SCAN with spin–orbit coupling the sheets are the program's coarser ones, since the run with the usual ones failed. The Hall tensors for assumed scattering in r²SCAN with spin–orbit coupling, at 295 K, and any bands' parts of them, come instead from further runs, in which our own code summed the weak-field limit of Chambers's formula over the sheets' triangles, with no orbits. Those sheets were cut at the usual accuracy, though in r²SCAN with spin–orbit coupling without the program's optional refinement.", "definitions": "The Hall tensor R is that of E = (R B) × J, and is negative for electrons. Its mean is a third of its trace. The Hall density is 1/|eR|, from that mean, and counts the carriers only for a single round pocket. ρλ is the resistivity times an equal path, and its mean is that of the mean conductivity. The Hall mobility is the size of the mean R over the mean resistivity, so in an anisotropic metal it mixes directions. It's left out where the anisotropy is extreme, or puts it above the mobility for every choice of axes. The ballistic conductance is per area of the named plane. x lies along a, y in the plane of a and b, and z at right angles to both.", "tests": "Our tests, as shares of a Hall tensor's largest component (or of 0.5e-10 m³/C, if that is more), for assumed scattering: in the main method, finer meshes and sheets moved about 4,000 metals' tensors at 0 K by a median 0.3%, about one in 100 by over 10%, and the worst by 56%. Our own sum over the triangles stands in for the orbits where the usual sheets failed, where ρλ differs over tenfold between directions, or where the tensors at 0 and 295 K lie very far apart. In PBEsol, VASP with BoltzTraP2 repeated 131 cells of up to 8 atoms within a median 2.5% for equal paths and 5% for equal times, though a tenth were over about 20% off, and the worst 73%. The finer settings moved the mean transverse magnetoresistance at 100 T nm by a median 0.3% of itself and up to 20%, where it's over 0.001%. HSE06's k-mesh is twice as coarse as the others', and neither it nor the phonons' meshes were tested.", "lab_check": "Our Hall coefficients missed their lab check, which was fixed beforehand for equal paths. In 15 nonmagnetic compounds at room temperature, two of them silicides and none an aluminide, the main method's differed from the measured ones by a median 59%, with one sign wrong, and 5 of 14 elements' signs were wrong too. For equal times the compounds' differed by 57%, with no sign wrong. With the phonons' own scattering they differed by 39%, with no sign wrong, in the 14 that gave a value. Most of the measurements are of films or were read off figures, and three doubtful ones were left out. Other studies of three of our worst misses, which we looked for only afterwards, differ from those used by up to tenfold and lie nearer to ours, so these figures may overstate our errors up to twofold.", "with_the_phonons'_scattering": "Its phonons weren't calculated, so its stability is unchecked too.", "Hall_coefficient_at_295_K_for_assumed_scattering_1e-10_m3_C": {"r²SCAN": {"equal_mean_free_paths": {"field along a": -14.3, "field along c": -5.9, "mean": -11.5}, "equal_relaxation_times": {"field along a": -9.14, "field along c": -6.04, "mean": -8.11}}, "PBEsol": {"equal_mean_free_paths": {"field along a": -12.9, "field along c": -6.01, "mean": -10.6}, "equal_relaxation_times": {"field along a": -8.45, "field along c": -7.63, "mean": -8.18}}, "LAK": {"equal_mean_free_paths": {"field along a": -14.6, "field along c": -6.5, "mean": -11.9}, "equal_relaxation_times": {"field along a": -9.39, "field along c": -6.4, "mean": -8.39}}, "HSE06": {"equal_mean_free_paths": {"field along a": -17.5, "field along c": -6.96, "mean": -14.0}, "equal_relaxation_times": {"field along a": -11.7, "field along c": -7.32, "mean": -10.2}}, "r²SCAN with spin–orbit coupling": {"equal_mean_free_paths": {"field along a": -17.1, "field along c": -7.05, "mean": -13.7}, "equal_relaxation_times": {"field along a": -9.63, "field along c": -5.13, "mean": -8.13}}}, "its_mean_for_equal_paths": {"sign": "All 5 methods with a value have it negative, though they share that assumption.", "range_across_methods_1e-10_m3_C": 3.4, "as_percent_of_their_mean_size": 28.0}, "from_that_mean": {"r²SCAN": {"sign": "as of electrons", "Hall_density_1e22_per_cm3": 0.542, "Hall_density_per_atom": 0.116, "Hall_mobility_for_each_nm_of_path_cm2_V_s": 3.03}, "PBEsol": {"sign": "as of electrons", "Hall_density_1e22_per_cm3": 0.587, "Hall_density_per_atom": 0.125, "Hall_mobility_for_each_nm_of_path_cm2_V_s": 2.71}, "LAK": {"sign": "as of electrons", "Hall_density_1e22_per_cm3": 0.525, "Hall_density_per_atom": 0.112, "Hall_mobility_for_each_nm_of_path_cm2_V_s": 3.1}, "HSE06": {"sign": "as of electrons", "Hall_density_1e22_per_cm3": 0.446, "Hall_density_per_atom": 0.095, "Hall_mobility_for_each_nm_of_path_cm2_V_s": 3.54}, "r²SCAN with spin–orbit coupling": {"sign": "as of electrons", "Hall_density_1e22_per_cm3": 0.454, "Hall_density_per_atom": 0.0968, "Hall_mobility_for_each_nm_of_path_cm2_V_s": 3.42}}, "by_band_in_r²SCAN_for_equal_paths": {"about": "The bands near the Fermi level, upwards in energy, but for those with next to no part. Two that a screw axis sticks together on a face of the zone count as one.", "bands": [{"percent_of_the_conductivity": 42.0, "part_of_the_mean_Hall_coefficient_1e-10_m3_C": 15.3}, {"percent_of_the_conductivity": 58.0, "part_of_the_mean_Hall_coefficient_1e-10_m3_C": -26.8}]}, "magnetoresistance": {"about": "The rise of the resistivity in a field, in % and to no finer than 0.001, for equal paths. It depends only on the field times the path. A mean is over fields and currents along x, y and z. These values have no lab check.", "transverse_mean": {"r²SCAN": {"100 T nm": 4.4, "1000 T nm": 110.0}, "PBEsol": {"100 T nm": 4.8, "1000 T nm": 110.0}, "LAK": {"100 T nm": 4.4, "1000 T nm": 110.0}, "HSE06": {"100 T nm": 4.7, "1000 T nm": 120.0}, "r²SCAN with spin–orbit coupling": {"100 T nm": 5.1, "1000 T nm": 140.0}}, "longitudinal_mean": {"r²SCAN": {"100 T nm": 2.6, "1000 T nm": 33.0}, "PBEsol": {"100 T nm": 2.9, "1000 T nm": 33.0}, "LAK": {"100 T nm": 2.6, "1000 T nm": 33.0}, "HSE06": {"100 T nm": 2.8, "1000 T nm": 34.0}, "r²SCAN with spin–orbit coupling": {"100 T nm": 2.3, "1000 T nm": 28.0}}, "in_r²SCAN_at_100_T_nm": {"field along x": {"current along x": 2.5, "current along y": 4.3, "current along z": 4.9}, "field along y": {"current along x": 4.4, "current along y": 2.4, "current along z": 4.9}, "field along z": {"current along x": 3.8, "current along y": 3.8, "current along z": 2.8}}}, "Fermi_surface": {"r²SCAN": {"rho_lambda_1e-16_ohm_m2": {"along a": 34.8, "along c": 46.9, "mean": 38.0}, "mean_speed_1e5_m_s": 4.88, "ballistic_conductance_1e15_S_m2": {"(0001)": 0.165, "(10-10)": 0.204, "(11-20)": 0.208, "(10-11)": 0.204}}, "PBEsol": {"rho_lambda_1e-16_ohm_m2": {"along a": 36.3, "along c": 46.8, "mean": 39.2}, "mean_speed_1e5_m_s": 4.63, "ballistic_conductance_1e15_S_m2": {"(0001)": 0.163, "(10-10)": 0.197, "(11-20)": 0.2, "(10-11)": 0.197}}, "LAK": {"rho_lambda_1e-16_ohm_m2": {"along a": 35.2, "along c": 46.8, "mean": 38.4}, "mean_speed_1e5_m_s": 4.95, "ballistic_conductance_1e15_S_m2": {"(0001)": 0.164, "(10-10)": 0.202, "(11-20)": 0.206, "(10-11)": 0.202}}, "HSE06": {"rho_lambda_1e-16_ohm_m2": {"along a": 36.2, "along c": 48.5, "mean": 39.6}, "mean_speed_1e5_m_s": 5.59, "ballistic_conductance_1e15_S_m2": {"(0001)": 0.158, "(10-10)": 0.196, "(11-20)": 0.2, "(10-11)": 0.196}}, "r²SCAN with spin–orbit coupling": {"rho_lambda_1e-16_ohm_m2": {"along a": 36.1, "along c": 52.0, "mean": 40.2}, "mean_speed_1e5_m_s": 4.69, "ballistic_conductance_1e15_S_m2": {"(0001)": 0.149, "(10-10)": 0.194, "(11-20)": 0.199, "(10-11)": 0.194}}}, "at_0_K": {"Hall_coefficient_1e-10_m3_C": {"r²SCAN": {"equal_mean_free_paths": {"field along a": -15.3, "field along c": -6.74, "mean": -12.5}, "equal_relaxation_times": {"field along a": -9.92, "field along c": -6.67, "mean": -8.84}}, "r²SCAN with spin–orbit coupling": {"equal_mean_free_paths": {"field along a": -19.5, "field along c": -8.16, "mean": -15.7}, "equal_relaxation_times": {"field along a": -12.0, "field along c": -6.01, "mean": -10.0}}}, "largest_change_of_a_component_with_finer_meshes_and_sheets_in_r²SCAN": {"equal_mean_free_paths": {"1e-10_m3_C": 0.026, "percent_of_the_largest_component": 0.2}, "equal_relaxation_times": {"1e-10_m3_C": 0.023, "percent_of_the_largest_component": 0.2}}}, "copper_calculated_likewise": {"Hall_coefficient_at_295_K_1e-10_m3_C": {"with_the_phonons'_scattering": {"r²SCAN": -0.399, "PBEsol": -0.389, "RPBE": -0.477}, "equal_mean_free_paths": {"r²SCAN": -0.357, "PBEsol": -0.358, "LAK": -0.35, "HSE06": -0.375}, "equal_relaxation_times": {"r²SCAN": -0.452, "PBEsol": -0.453, "LAK": -0.444, "HSE06": -0.472}}, "transverse_magnetoresistance_at_100_T_nm_percent": {"r²SCAN": 0.027, "PBEsol": 0.027, "LAK": 0.027, "HSE06": 0.028}}, "structure_in_r²SCAN": {"conventional_cell": {"lengths_A": [3.8446, 3.8446, 13.3162], "angles_deg": [90.0, 90.0, 120.0]}, "primitive_vectors_A": [[3.8446, 0.0, 0.0], [-1.9223, 3.3296, 0.0], [0.0, 0.0, 13.3162]], "fractional_sites": [["Zr", 0.3333, 0.6667, 0.6028], ["Zr", 0.6667, 0.3333, 0.1028], ["Zr", 0.6667, 0.3333, 0.3972], ["Zr", 0.3333, 0.6667, 0.8972], ["Sb", 0.3333, 0.6667, 0.25], ["Sb", 0.6667, 0.3333, 0.75], ["P", 0.0, 0.0, 0.0], ["P", 0.0, 0.0, 0.5]]}, "run_times": ["r²SCAN relaxation of the crystal, with a search for lower electronic states, in our DFT code (8 atoms): 62 s on 32 vCPUs (AMD EPYC).", "r²SCAN Fermi sheets at 295 K, with their orbits in a magnetic field, in our DFT code (8 atoms): 194 s on 16 vCPUs (Intel Xeon).", "r²SCAN Fermi sheets at 0 K, with their orbits in a magnetic field, in our DFT code, 2 runs (8 atoms): 23 to 34 s each on 16 vCPUs (AMD EPYC, Intel Xeon).", "PBEsol Fermi sheets at 295 K, with their orbits in a magnetic field, in our DFT code (8 atoms): 145 s on 16 vCPUs (Intel Xeon).", "LAK Fermi sheets at 295 K, with their orbits in a magnetic field, in our DFT code (8 atoms): 220 s on 16 vCPUs (Intel Xeon).", "HSE06 Fermi sheets at 295 K, with their orbits in a magnetic field, in our DFT code (8 atoms): 302 s on 16 vCPUs (AMD EPYC 9755).", "r²SCAN with spin–orbit coupling Fermi sheets at 295 K, with their orbits in a magnetic field, in our DFT code, in which at least one calculation stopped for want of memory: 156 s on 16 vCPUs (Intel Xeon).", "r²SCAN with spin–orbit coupling Fermi sheets at 295 K, with their orbits in a magnetic field, in our DFT code (8 atoms): 43 s on 16 vCPUs (Intel Xeon).", "r²SCAN with spin–orbit coupling Fermi sheets at 0 K, with their orbits in a magnetic field, in our DFT code (8 atoms): 51 s on 16 vCPUs (Intel Xeon).", "r²SCAN with spin–orbit coupling Fermi sheets at 295 K, for the sum over their triangles, in our DFT code (8 atoms): 96 s on 16 vCPUs (Intel Xeon)."]}